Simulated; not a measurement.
{"formula": "AgTaWO6", "space_group": "R3", "property": "electronic permittivity and Born charges", "method": {"name": "HSE06 perturbation theory, with the ions held, on the structure from r²SCAN", "program": "dft", "known_error": "In our tests of HSE06 on 19 crystals without moments, the electronic permittivity was typically 2% from the measured one, and at worst 35% too low."}, "notes": ["The indices and the reflectance, at normal incidence, hold well below the gap and above the vibrations, and the polarisability is by Clausius and Mossotti's relation. A single permittivity is a mean over directions, and the single index and the reflectance follow from the mean electronic permittivity. The principal indices are listed lowest first, and the birefringence is their spread.", "Tensors have x along a and y in the plane of a and b, and a Born tensor is that of the atom at its site's listed position, with a row for each direction of the field. An element's sites are numbered in the structure's order.", "The structure's stability wasn't tested in HSE06.", "The values leave out spin–orbit coupling.", "The remaining notes are on the crystal's structure and ground state.", "r²SCAN puts Cu's and Ag's filled d levels too high, so such a compound's gap is typically 0.8 to 1.5 eV too narrow, and can close.", "With spin–orbit coupling a gap in r²SCAN is usually too narrow, so it needn't be nearer the real one than the gap without."], "structure": {"cell": {"a": 5.444, "c": 13.562}, "sites": [["Ag", "3a", 0, 0, 0], ["Ta", "3a", 0, 0, 0.2574], ["W", "3a", 0, 0, 0.7561], ["O", "9b", 0.0035, 0.462, 0.4923], ["O", "9b", 0.1174, 0.777, 0.329]], "relaxed_in": "r²SCAN", "starting_structure": "a calculated one, made by putting other elements into a structure from the Materials Project or the Crystallography Open Database and relaxing it with the learned potential PET-OMat"}, "values": {"electronic_permittivity": 5.15, "refractive_index": 2.27, "principal_refractive_indices": [2.211, 2.297, 2.297], "birefringence": 0.086, "reflectance_below_the_gap": 0.151, "electronic_polarisability_Å3_per_formula_unit": 16.1, "electronic_permittivity_tensor": [[5.28, 0, 0], [0, 5.28, 0], [0, 0, 4.89]], "born_charges_e": [{"site": "Ag", "mean": 1.39, "tensor": [[1.44, -0.01, 0], [0.01, 1.44, 0], [0, 0, 1.29]]}, {"site": "Ta", "mean": 8.35, "tensor": [[8.61, -0.71, 0], [0.71, 8.61, 0], [0, 0, 7.83]]}, {"site": "W", "mean": 8.88, "tensor": [[9.22, 0.75, 0], [-0.75, 9.22, 0], [0, 0, 8.2]]}, {"site": "O1", "mean": -3.04, "tensor": [[-3.88, -1.7, 1.84], [-1.66, -2.25, 1.13], [1.77, 1.07, -2.99]]}, {"site": "O2", "mean": -3.17, "tensor": [[-4.07, 1.39, -2.16], [1.37, -2.66, 1.25], [-1.99, 1.13, -2.79]]}]}, "ground_state": {"method": "r²SCAN", "program": "dft", "energy_above_hull_meV_per_atom": 26, "magnetic_order": "none"}, "run_times": {"this_property": ["HSE06 single point (9 atoms, 50 k-points): 10 s on 16 vCPUs (AMD EPYC).", "HSE06 DFPT permittivity and Born charges with their ground state (9 atoms, 50 k-points, further k-points of its own for the field's response): 44 s on 16 vCPUs (AMD EPYC).", "Together these used 14 vCPU-minutes."]}}